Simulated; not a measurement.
{"material": "amorphous SiO₂/largely crystalline HfO₂ with an oxide layer of 50% Ca and 50% Mg", "family": "dipole layers between amorphous silica and largely crystalline hafnia", "design": {"dopant": "Mg", "codopant": "Ca", "share": 50}, "added_cations_1e14_per_cm2": {"Ca": 3.63, "Mg": 3.63}, "method": "Learned potentials made this structure. NEP89 quenched the two films, and PET-MAD relaxed them, and then, with every mass set to 25 u, melted the middle of the stack at 5000 K, held it at 3200 K for 4.5 ps, cooled it to 1400 K in 9 ps and then to 100 K, and relaxed it. r²SCAN at 500 eV (PAW, Γ point, dipole correction) then relaxed it for up to 12 steps, towards 0.12 eV/Å. Atoms tagged 0 stayed where the potentials put them, and those tagged 2 moved as one body. The undoped stacks' and crystalline oxides' values were calculated beforehand in the DFT code, with the same PAW files. A threshold shift is the vacuum step of a blank, which is the same stack with a layer of HfO₂, less this stack's.", "check_against_measurements": "This method missed its check: for six elements, differences between mean shifts were 0.32 V off, where 0.25 was allowed and predicting no change gives 0.44. That supports a large change's direction, and not its size. The other quantities are unchecked. No measured shift was compared for Ca.", "limits": "There is no silicon channel, gate metal or fixed charge, and the layer was put at the interface by hand. The potentials have no explicit long-range electrostatics. PET-MAD's energies favour large dipoles more than r²SCAN's do, so it probably exaggerates differences between layers. The slab's free faces can set its gap. The melt's height is fixed by an assumed volume for each oxide, which the added thickness mostly repeats.", "note": "This is one small glass. Its step scatters from glass to glass by 0.6 to 1.2 V, depending on the layer, so only the mean of many is a prediction. A state's shares are as the DFT code divides it among the atoms, and another division would give other shares.", "zero_of_the_shifts": "The blank only adds HfO₂ to HfO₂, which should shift nothing, yet its vacuum step lies 0.26 ± 0.05 V from that of the stack with no layer, for an unknown cause. So the zero of these shifts is unsure by about that much, and those from the blank were mostly more negative than the measured ones.", "threshold_shift_of_all_cells_V": {"mean": -0.598, "standard_error": 0.076, "cells": 128, "mean_from_the_stack_with_no_layer": -0.333}, "r2SCAN": {"vacuum_step_hafnia_less_silica_eV": -1.341, "slab_gap_eV": 4.284, "highest_filled_state_shares": {"O": 0.95, "Si": 0.01, "Hf": 0.04, "Ca": 0.0, "Mg": 0.01}, "lowest_empty_state_shares": {"O": 0.4, "Si": 0.0, "Hf": 0.6, "Ca": 0.0, "Mg": 0.0}, "threshold_shift_V": -0.16, "largest_force_left_eV_per_angstrom": 0.086, "dopants": {"Ca": {"effective_coordination_number": 5.13, "oxygen_bond_angstrom": 2.349, "share_of_its_oxygens_on_Si": 0.6, "share_of_its_oxygens_on_Hf": 0.5}, "Mg": {"effective_coordination_number": 3.87, "oxygen_bond_angstrom": 2.006, "share_of_its_oxygens_on_Si": 0.75, "share_of_its_oxygens_on_Hf": 0.44}}, "Si_O_Si_bridges": 41, "oxygens_on_one_Si": 14, "O_O_bonds": 0}, "structure_from_the_learned_potentials": {"cell_angstrom": [10.5, 10.5, 28.0], "elements": "O Si O O O O Si O O O Si O O O Si O O Si O Si O Si O O O Si O Si Si O Si Si O O O O Si O O O O O Si O O O O O Si Si Si Si O O O O O O O O Si O O Si Si Si O O Si O Si O O Hf O Hf Hf Hf Hf O Hf O Hf Hf O O Hf O Hf O Hf O Hf O O Hf O O O Hf O Hf O O O O O O O O O O Hf O O O O O O O O O O O Hf Hf Hf O Hf O O Hf O O O O Hf O Hf O Hf O O O Ca Mg Mg O O O Ca O O O Ca O Ca Mg Mg O", "tags": "0101000010011010010001010111010000100011110111101101010110111110100100111122112212211212121122221111122122211221212221111222122111121211122221211111111111111111", "positions_angstrom": [[2.121, 7.28, 5.072], [6.897, 8.763, 9.669], [10.264, 1.556, 7.807], [2.112, 3.782, 12.08], [2.691, 8.242, 7.561], [8.355, 8.876, 6.626], [4.831, 10.38, 5.955], [0.05, 10.174, 5.846], [6.046, 1.094, 11.081], [6.27, 8.581, 8.194], [0.687, 0.964, 6.583], [2.415, 8.453, 14.095], [0.913, 2.676, 10.087], [10.127, 7.461, 5.443], [1.087, 7.675, 13.813], [0.096, 8.623, 7.858], [5.405, 4.219, 6.222], [5.592, 4.789, 9.843], [1.073, 3.748, 7.411], [0.381, 2.865, 8.566], [3.674, 9.359, 5.377], [8.319, 3.641, 9.798], [3.021, 3.514, 5.548], [7.932, 7.574, 10.12], [0.8, 4.905, 5.088], [6.87, 3.714, 15.812], [6.797, 2.704, 14.565], [3.72, 3.682, 12.042], [0.868, 6.426, 5.655], [4.312, 4.133, 10.582], [1.425, 3.586, 5.836], [3.498, 0.993, 8.178], [4.831, 1.484, 5.481], [4.603, 10.494, 7.548], [7.713, 10.172, 9.71], [6.742, 6.724, 6.464], [9.913, 8.779, 6.396], [4.023, 2.496, 7.78], [4.466, 4.266, 13.33], [3.954, 2.052, 12.224], [8.472, 0.268, 12.158], [8.669, 5.024, 10.59], [6.857, 8.356, 6.708], [6.206, 5.8, 10.999], [3.436, 7.618, 11.434], [9.441, 3.671, 8.68], [6.742, 3.729, 9.422], [1.055, 6.288, 7.274], [4.647, 8.582, 11.952], [7.79, 6.288, 11.103], [1.317, 7.613, 8.164], [1.832, 7.797, 11.139], [0.813, 2.128, 5.433], [1.284, 9.268, 11.234], [2.126, 0.716, 7.326], [4.041, 10.108, 12.117], [0.784, 1.336, 12.483], [6.137, 9.443, 5.712], [8.383, 2.216, 10.581], [1.478, 7.144, 9.692], [4.448, 0.885, 11.2], [10.105, 3.628, 12.505], [5.434, 8.179, 13.272], [5.452, 5.758, 6.835], [7.644, 0.792, 10.887], [3.242, 7.932, 6.043], [4.287, 6.706, 6.228], [5.662, 8.764, 10.689], [4.372, 2.923, 6.237], [5.309, 5.519, 8.441], [0.813, 2.806, 11.786], [8.234, 6.427, 12.625], [2.436, 4.724, 17.081], [7.996, 6.47, 16.725], [2.554, 3.387, 20.907], [4.305, 4.801, 21.393], [4.354, 5.931, 17.089], [9.538, 3.77, 18.618], [4.304, 10.048, 21.407], [6.059, 5.913, 21.113], [6.09, 8.64, 18.831], [9.553, 3.383, 20.911], [0.804, 4.799, 21.393], [2.665, 8.402, 18.721], [6.334, 5.58, 17.711], [2.554, 0.661, 21.111], [9.623, 8.543, 18.783], [4.303, 8.674, 22.878], [0.898, 0.513, 17.466], [7.8, 3.426, 22.866], [4.25, 0.558, 17.321], [7.816, 4.382, 19.395], [9.555, 2.132, 22.495], [2.554, 8.635, 20.923], [4.301, 3.429, 22.864], [0.805, 10.047, 21.407], [9.653, 5.177, 17.209], [9.842, 7.663, 16.779], [0.802, 4.503, 19.28], [0.937, 6.287, 16.863], [5.267, 3.86, 16.291], [7.806, 4.799, 21.396], [0.804, 6.233, 22.924], [7.71, 9.899, 19.314], [4.305, 0.99, 22.923], [6.052, 3.389, 20.909], [6.052, 8.636, 20.923], [0.646, 6.415, 14.785], [7.677, 3.143, 17.149], [0.805, 0.989, 22.925], [0.807, 3.428, 22.864], [9.538, 10.032, 17.445], [2.555, 7.38, 22.502], [4.256, 4.461, 19.125], [7.81, 6.233, 22.927], [9.554, 0.656, 21.116], [6.056, 0.661, 21.113], [2.597, 1.772, 17.973], [7.554, 5.079, 15.269], [5.586, 1.799, 18.206], [2.685, 7.229, 16.988], [9.556, 5.911, 21.109], [9.553, 8.632, 20.922], [4.304, 6.234, 22.922], [6.103, 3.699, 18.612], [7.803, 10.046, 21.408], [6.055, 2.137, 22.494], [0.842, 7.316, 18.753], [2.487, 3.571, 18.712], [7.711, 8.013, 15.483], [10.321, 2.146, 17.94], [2.555, 2.138, 22.492], [4.322, 9.833, 19.267], [2.553, 5.913, 21.108], [0.601, 0.2, 15.533], [0.849, 9.858, 19.253], [9.386, 9.34, 15.436], [7.805, 0.988, 22.928], [9.556, 7.379, 22.502], [0.805, 8.674, 22.878], [6.056, 7.382, 22.504], [5.784, 9.629, 17.025], [7.8, 8.673, 22.88], [5.152, 6.822, 15.618], [7.628, 0.796, 17.372], [4.796, 2.687, 14.573], [5.84, 8.605, 15.198], [4.492, 7.307, 18.689], [2.604, 9.802, 17.283], [8.198, 0.311, 15.201], [2.395, 0.154, 13.98], [4.058, 1.076, 15.411], [10.307, 8.748, 13.693], [3.61, 0.885, 9.796], [6.036, 5.993, 13.652], [7.837, 7.508, 18.514], [8.788, 1.909, 13.718], [10.025, 5.539, 12.812], [10.324, 10.089, 12.086], [1.04, 6.868, 12.312]]}, "structure_after_r2SCAN": {"cell_angstrom": [10.5, 10.5, 28.0], "elements": "O Si O O O O Si O O O Si O O O Si O O Si O Si O Si O O O Si O Si Si O Si Si O O O O Si O O O O O Si O O O O O Si Si Si Si O O O O O O O O Si O O Si Si Si O O Si O Si O O Hf O Hf Hf Hf Hf O Hf O Hf Hf O O Hf O Hf O Hf O Hf O O Hf O O O Hf O Hf O O O O O O O O O O Hf O O O O O O O O O O O Hf Hf Hf O Hf O O Hf O O O O Hf O Hf O Hf O O O Ca Mg Mg O O O Ca O O O Ca O Ca Mg Mg O", "tags": "0101000010011010010001010111010000100011110111101101010110111110100100111122112212211212121122221111122122211221212221111222122111121211122221211111111111111111", "positions_angstrom": [[2.121, 7.28, 5.072], [6.872, 8.866, 9.65], [10.264, 1.556, 7.807], [2.066, 3.905, 12.035], [2.691, 8.242, 7.561], [8.355, 8.876, 6.626], [4.831, 10.38, 5.955], [0.05, 10.174, 5.846], [6.03, 1.206, 11.09], [6.27, 8.581, 8.194], [0.687, 0.964, 6.583], [2.378, 8.576, 14.013], [0.916, 2.726, 10.076], [10.127, 7.461, 5.443], [1.051, 7.804, 13.722], [0.096, 8.623, 7.858], [5.405, 4.219, 6.222], [5.596, 4.824, 9.841], [1.073, 3.748, 7.411], [0.381, 2.865, 8.566], [3.674, 9.359, 5.377], [8.317, 3.696, 9.786], [3.021, 3.514, 5.548], [7.901, 7.7, 10.143], [0.8, 4.905, 5.088], [6.798, 3.903, 15.627], [6.74, 2.881, 14.392], [3.668, 3.814, 11.975], [0.868, 6.426, 5.655], [4.267, 4.214, 10.517], [1.425, 3.586, 5.836], [3.498, 0.993, 8.178], [4.831, 1.484, 5.481], [4.603, 10.494, 7.548], [7.653, 10.296, 9.632], [6.742, 6.724, 6.464], [9.913, 8.779, 6.396], [4.023, 2.496, 7.78], [4.407, 4.454, 13.23], [3.934, 2.192, 12.187], [8.448, 0.281, 12.09], [8.658, 5.125, 10.488], [6.857, 8.356, 6.708], [6.21, 5.859, 10.974], [3.418, 7.723, 11.384], [9.431, 3.661, 8.662], [6.732, 3.742, 9.444], [1.055, 6.288, 7.274], [4.602, 8.72, 11.874], [7.796, 6.367, 11.063], [1.317, 7.613, 8.164], [1.816, 7.877, 11.075], [0.813, 2.128, 5.433], [1.265, 9.349, 11.086], [2.126, 0.716, 7.326], [3.997, 10.234, 12.108], [0.76, 1.44, 12.421], [6.137, 9.443, 5.712], [8.385, 2.299, 10.632], [1.487, 7.132, 9.676], [4.432, 0.999, 11.191], [10.075, 3.743, 12.449], [5.455, 8.324, 13.144], [5.452, 5.758, 6.835], [7.616, 0.867, 10.854], [3.242, 7.932, 6.043], [4.287, 6.706, 6.228], [5.587, 8.927, 10.6], [4.372, 2.923, 6.237], [5.309, 5.519, 8.441], [0.785, 2.913, 11.749], [8.242, 6.499, 12.58], [2.366, 4.918, 16.862], [7.915, 6.662, 16.551], [2.473, 3.639, 20.68], [4.223, 5.053, 21.166], [4.263, 6.156, 16.895], [9.445, 3.971, 18.423], [4.223, 10.3, 21.18], [5.977, 6.165, 20.886], [6.013, 8.862, 18.616], [9.472, 3.635, 20.684], [0.723, 5.05, 21.166], [2.576, 8.644, 18.507], [6.241, 5.813, 17.527], [2.473, 0.913, 20.884], [9.538, 8.771, 18.576], [4.222, 8.926, 22.652], [0.798, 0.744, 17.252], [7.719, 3.678, 22.639], [4.164, 0.784, 17.153], [7.737, 4.633, 19.174], [9.474, 2.384, 22.268], [2.472, 8.887, 20.696], [4.219, 3.681, 22.637], [0.724, 10.299, 21.18], [9.55, 5.374, 17.019], [9.781, 7.867, 16.599], [0.726, 4.738, 19.029], [0.847, 6.458, 16.762], [5.201, 4.074, 16.099], [7.725, 5.051, 21.17], [0.722, 6.485, 22.697], [7.625, 10.142, 19.093], [4.224, 1.242, 22.696], [5.97, 3.641, 20.682], [5.97, 8.888, 20.696], [0.566, 6.537, 14.666], [7.596, 3.352, 16.97], [0.724, 1.241, 22.698], [0.726, 3.679, 22.637], [9.446, 10.237, 17.226], [2.473, 7.632, 22.276], [4.166, 4.704, 18.905], [7.728, 6.485, 22.7], [9.473, 0.908, 20.889], [5.975, 0.913, 20.886], [2.487, 2.003, 17.738], [7.483, 5.27, 15.105], [5.488, 2.039, 18.014], [2.578, 7.434, 16.818], [9.474, 6.163, 20.882], [9.471, 8.884, 20.695], [4.223, 6.486, 22.696], [6.017, 3.933, 18.419], [7.722, 10.298, 21.182], [5.973, 2.389, 22.267], [0.754, 7.543, 18.593], [2.414, 3.791, 18.496], [7.647, 8.192, 15.306], [10.176, 2.329, 17.752], [2.474, 2.389, 22.266], [4.235, 10.081, 19.048], [2.472, 6.165, 20.881], [0.486, 0.444, 15.326], [0.761, 10.096, 19.031], [9.297, 9.519, 15.252], [7.723, 1.24, 22.702], [9.475, 7.631, 22.276], [0.723, 8.926, 22.652], [5.975, 7.634, 22.277], [5.71, 9.863, 16.829], [7.718, 8.925, 22.653], [5.093, 7.059, 15.465], [7.541, 1.012, 17.154], [4.74, 2.846, 14.41], [5.806, 8.841, 15.025], [4.41, 7.558, 18.479], [2.511, 10.025, 17.056], [8.076, 0.466, 15.017], [2.334, 0.284, 13.912], [3.993, 1.263, 15.242], [10.293, 8.887, 13.568], [3.598, 0.935, 9.794], [5.973, 6.157, 13.532], [7.749, 7.738, 18.318], [8.726, 2.042, 13.557], [10.029, 5.65, 12.866], [10.33, 10.199, 11.957], [1.018, 6.978, 12.246]]}, "run_times": ["melt and quench of 2 cells with the learned potential PET-MAD, 64 runs (160 atoms): 2,110 to 10,808 s each on 4 vCPUs (AMD EPYC, Intel Xeon).", "r²SCAN relaxation, 128 runs (160 atoms): 82 to 822 s each on 16 vCPUs (AMD EPYC, Intel Xeon).", "HSE06 single point, 4 runs (160 atoms): 378 to 899 s each on 16 vCPUs (AMD EPYC, Intel Xeon)."]}